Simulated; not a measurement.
{"formula": "RbMnPaO5", "space_group": "Cc", "property": "band gap", "method": {"name": "HSE06, without phonons or spin–orbit coupling, but for the values that name the coupling", "program": "dft", "known_error": "In our tests on 44 magnetic insulators of 3d metals, HSE06 missed the measured gap, mostly an edge of absorption, by 0.7 eV on average, and was usually too wide."}, "notes": ["The least direct gap is taken within one spin.", "HSE06's band edges were sought on its k-mesh, at points where the ground state's bands lie at or near their edges, and where its own levels pointed to a narrower gap. So a place that symmetry doesn't fix is usually taken from those bands, and is only rough.", "That is with the moments along c, and is only an estimate, since a magnet's band edges may be other states in the two methods.", "Coordinates of k are in the reciprocal axes of the conventional cell.", "The remaining notes are on the crystal's structure and ground state.", "Few compounds of Pa have been made, so a missing competing phase is likelier than usual.", "r²SCAN+U can choose the wrong magnetic order, or give one to a crystal that really has none.", "With a U, an order of the d orbitals can distort a crystal far more than it really does."], "values": {"band_gap_eV": 2.21, "gap_type": "indirect", "valence_top_at": "zone-boundary point k = (0, 1, 0)", "conduction_bottom_at": "near k = (0.41, 0, 0)", "least_direct_gap_eV": 2.3, "least_direct_gap_at": "near k = (0, 0.44, 0)", "band_gap_with_spin_orbit_eV": 2.17, "sizes_of_the_largest_moments_within_atomic_spheres_μB": {"Mn": 2.4}}, "structure": {"cell": {"a": 7.616, "b": 10.145, "c": 7.977, "beta": 117.64}, "sites": [["Rb", "4a", 0, 0.1658, 0], ["Mn", "4a", 0.0082, 0.189, 0.4979], ["Pa", "4a", 0.0055, 0.4977, 0.7409], ["O", "4a", 0.013, 0.4311, 0.9949], ["O", "4a", 0.0795, 0.2985, 0.3693], ["O", "4a", 0.2037, 0.069, 0.6199], ["O", "4a", 0.3169, 0.4202, 0.8582], ["O", "4a", 0.4155, 0.1958, 0.1133]], "relaxed_in": "r²SCAN+U (U = 1.7 eV on Mn)", "starting_structure": "a calculated one from the Alexandria database"}, "ground_state": {"method": "r²SCAN+U", "program": "dft", "energy_above_hull_meV_per_atom": 203, "band_gap_eV": 0.91, "band_gap_with_spin_orbit_eV": 0.86, "magnetic_order": "ferromagnetic"}, "notes_on_the_results": {"notes": ["Both edges belong to the majority spin.", "The gap with spin–orbit coupling is HSE06's, less the 0.04 eV that the coupling takes from the gap in r²SCAN+U on this structure.", "The remaining notes are on the crystal's structure and ground state.", "The crystal's relaxation began in space group C2/c with 16 atoms in the primitive cell, and didn't keep that symmetry."]}, "run_times": {"this_property": ["HSE06 single point with band energies (16 atoms, 30 k-points, bands at 9 k-points, spin-polarised): 12 min on 16 vCPUs (Intel Xeon)."]}}